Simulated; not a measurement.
{"formula": "V2CrFe", "space_group": "P4/mmm", "property": "orbital make-up of the electronic states", "method": {"name": "r²SCAN, with Löwdin's projections of the states", "program": "our DFT code", "known_error": "In our tests on 61 crystals, our DFT code and VASP agreed within 0.05 eV on a centre and 1 point on a share nine times in ten, but another choice of orbitals often changes a share by 10 to 60% of itself, and typically moves a centre by 0.1 eV, or by 0.3 for an early metal's d and 0.7 for a metal's p."}, "notes": ["Our DFT code projects the states on free atoms' orbitals, made orthogonal by Löwdin's method, and our own script averages over energy, so counts and shares are approximate.", "A shell's centre is the mean energy of the middle 80% of its filled states, over all its element's atoms, and its marks are the means around their 10% and 90% points. Its count includes its share of the bonds, so a formally empty shell has one too.", "Energies are from the Fermi level, and states are counted down to −12 eV, or −17 for V 3d and Cr 3d. A shell may have gaps between its marks, so its centre is a mean and needn't be a level. Weight in a distant band can pull a mark far out, and the centre too.", "Densities of states are of both spins, and are converged to about 5%, except beside narrow peaks and in dips. Those at the Fermi level are averaged over about 0.1 eV, so beside a steep edge they take in its tail.", "The rest of the states lies in shells that aren't named, such as most elements' outer s, or in no orbital, as between the atoms. Most metals' empty p shells aren't projected on, so their neighbours' counts and shares take in part of that weight.", "The remaining notes are on the crystal's structure and ground state.", "r²SCAN can give a metal moments that are too large, or that the real one lacks, and can choose the wrong order."], "values": {"filled_shells": {"V 3d": {"electrons_per_atom": 3.9, "centre_eV": -2.08, "lower_mark_eV": -3.8, "upper_mark_eV": -0.7}, "Cr 3d": {"electrons_per_atom": 5.2, "centre_eV": -1.96, "lower_mark_eV": -3.7, "upper_mark_eV": -0.9}, "Fe 3d": {"electrons_per_atom": 6.7, "centre_eV": -2.86, "lower_mark_eV": -4.1, "upper_mark_eV": -1.2}}, "states_at_the_fermi_level_per_eV_per_atom": 0.55, "mean_states_per_eV_per_atom_in_ranges_from_the_fermi_level": {"−1.5 to 0 eV": 1.06, "−0.3 to 0 eV": 0.43, "0 to 0.3 eV": 0.65, "0 to 1.5 eV": 1.0}, "shares_at_the_fermi_level_percent": {"V 3d": 56, "Fe 3d": 17, "Cr 3d": 11, "the rest": 16}, "states_at_the_fermi_level_per_eV_per_atom_of_its_element": {"V 3d": 0.62, "Cr 3d": 0.24, "Fe 3d": 0.38}}, "structure": {"cell": {"a": 4.136, "c": 2.962}, "sites": [["V", "2e", 0, 0.5, 0.5], ["Cr", "1a", 0, 0, 0], ["Fe", "1c", 0.5, 0.5, 0]], "relaxed_in": "r²SCAN", "starting_structure": "a calculated one from the Open Quantum Materials Database"}, "ground_state": {"method": "r²SCAN", "program": "our DFT code", "energy_above_hull_meV_per_atom": 0, "magnetic_order": "ferrimagnetic"}, "notes_on_the_results": {"notes": ["Within 1.5 eV of the Fermi level the density of states, per eV and atom and averaged over about 0.1 eV, is highest (1.78) at −1.40 eV. Within 1.5 eV of the Fermi level it is lowest (0.37) at −0.30 eV."]}, "run_times": {"this_property": ["Our DFT code, r²SCAN single point with density of states (4 atoms, 972 k-points, 5,632-point k-mesh for the density of states, spin-polarised): 51 s on 4 vCPUs (AMD EPYC)."]}}